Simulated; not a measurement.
{"formula": "TlSc2F7", "space_group": "Cmmm", "property": "electric field gradients and quadrupole couplings", "method": {"name": "r²SCAN", "program": "dft", "known_error": "In our tests on 74 crystals, 83 quadrupole couplings of various elements lay typically 10% from the measured ones, and within 25% four times in five, though small ones can be far off."}, "notes": ["The gradients are for atoms at rest. Vzz is the tensor's principal value of largest size. A coupling is the size of eQVzz/h, for the isotope's tabulated quadrupole moment Q (Stone, IAEA, INDC(NDS)-0833, 2021). A site's number counts its element's sites in the structure's order.", "Spin–orbit coupling is left out, which can move the gradients at and beside Tl. In our tests it moved some heavy elements' by next to nothing, and Bi's in Bi₂Se₃ by over half.", "We haven't compared a gradient at Tl with measurement, so the known error doesn't cover it.", "The remaining notes are on the crystal's structure and ground state.", "The gap of a halide in r²SCAN is typically 25 to 35% too narrow, by our tests."], "values": {"sites": {"Tl": {"Vzz_1e21_V_per_m2": -7.46, "asymmetry": 0.71}, "Sc": {"Vzz_1e21_V_per_m2": -1.07, "asymmetry": 0.42, "Vzz_axis": "along a", "isotope": "45Sc", "quadrupole_coupling_size_MHz": 5.68, "highest_NQR_line_MHz": 1.19}, "F1": {"Vzz_1e21_V_per_m2": 7.43, "asymmetry": 0.72}, "F2": {"Vzz_1e21_V_per_m2": 5.52, "asymmetry": 0.11}, "F3": {"Vzz_1e21_V_per_m2": 3.08, "asymmetry": 0.45}}}, "structure": {"cell": {"a": 6.532, "b": 10.792, "c": 4.068}, "sites": [["Tl", "2a", 0, 0, 0], ["Sc", "4j", 0, 0.3088, 0.5], ["F", "2c", 0.5, 0, 0.5], ["F", "4i", 0, 0.302, 0], ["F", "8q", 0.1895, 0.1475, 0.5]], "relaxed_in": "r²SCAN", "starting_structure": "a calculated one, made by putting other elements into a structure from the Materials Project or the Crystallography Open Database and relaxing it with the learned potential PET-OMat"}, "ground_state": {"method": "r²SCAN", "program": "dft", "energy_above_hull_meV_per_atom": 0, "magnetic_order": "none"}, "run_times": {"this_property": ["r²SCAN single point with electric field gradients (10 atoms, 288 k-points): 13 s on 4 vCPUs (Intel Xeon)."]}}